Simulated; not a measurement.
{"formula": "K2PaIr3O12", "space_group": "C2", "property": "orbital make-up of the electronic states", "method": {"name": "r²SCAN, with Löwdin's projections of the states", "program": "our DFT code", "known_error": "In our tests on 61 crystals, our DFT code and VASP agreed within 0.05 eV on a centre and 1 point on a share nine times in ten, but another choice of orbitals often changes a share by 10 to 60% of itself, and typically moves a centre by 0.1 eV, or by 0.3 for an early metal's d and 0.7 for a metal's p."}, "notes": ["Our DFT code projects the states on free atoms' orbitals, made orthogonal by Löwdin's method, and our own script averages over energy, so counts and shares are approximate.", "A shell's centre is the mean energy of the middle 80% of its filled states, over all its element's atoms, and its marks are the means around their 10% and 90% points. Its count includes its share of the bonds, so a formally empty shell has one too.", "What a shell has below the lowest energy that is counted, as in the 2s bands of N, O and F, is left out, so its count can be short.", "Energies are from the Fermi level, and states are counted down to −12 eV, or −17 for K 3p. A shell may have gaps between its marks, so its centre is a mean and needn't be a level. Weight in a distant band can pull a mark far out, and the centre too.", "In reality the 5f states of Pa are much changed by spin–orbit coupling and by correlation, which are left out, so their figures are only a rough guide.", "Densities of states are of both spins, and are converged to about 5%, except beside narrow peaks and in dips. Those at the Fermi level are averaged over about 0.1 eV, so beside a steep edge they take in its tail.", "The empty d shell of K isn't projected on, though those of Ca, Sr and Ba are. So the other atoms' figures take in part of that weight, and can read up to about a fifth higher than they would beside one of those three.", "The rest of the states lies in shells that aren't named, such as most elements' outer s, or in no orbital, as between the atoms. Most metals' empty p shells aren't projected on, so their neighbours' counts and shares take in part of that weight.", "The d shell of Pa is wide enough to take in part of the neighbours' states, so its weight in the filled states and at the Fermi level can be too high.", "These states are calculated without spin–orbit coupling, which would split Ir 5d.", "The remaining notes are on the crystal's structure and ground state.", "Few compounds of Pa have been made, so a missing competing phase is likelier than usual.", "Without a U, r²SCAN can turn an insulating oxide or halide with moments into a metal.", "The magnetic orders were compared without spin–orbit coupling, which is strong on Ir, and can change which is lowest.", "r²SCAN can give a metal moments that are too large, or that the real one lacks, and can choose the wrong order."], "values": {"filled_shells": {"K 3p": {"electrons_per_atom": 6.0, "centre_eV": -13.09, "lower_mark_eV": -13.1, "upper_mark_eV": -13.0}, "Pa 6d": {"electrons_per_atom": 1.6, "centre_eV": -3.97, "lower_mark_eV": -6.7, "upper_mark_eV": -2.0}, "Pa 5f": {"electrons_per_atom": 1.5, "centre_eV": -2.46, "lower_mark_eV": -5.1, "upper_mark_eV": -0.8}, "Ir 5d": {"electrons_per_atom": 6.1, "centre_eV": -5.05, "lower_mark_eV": -8.0, "upper_mark_eV": -0.6}, "O 2p": {"electrons_per_atom": 4.8, "centre_eV": -3.56, "lower_mark_eV": -7.0, "upper_mark_eV": -1.1}}, "states_at_the_fermi_level_per_eV_per_atom": 0.19, "mean_states_per_eV_per_atom_in_ranges_from_the_fermi_level": {"−1.5 to 0 eV": 0.47, "−0.3 to 0 eV": 0.18, "0 to 0.3 eV": 0.37, "0 to 1.5 eV": 0.3}, "shares_at_the_fermi_level_percent": {"Ir 5d": 50, "O 2p": 44, "Pa 5f": 1, "Pa 6d": 1, "the rest": 4}, "states_at_the_fermi_level_per_eV_per_atom_of_its_element": {"Pa 6d": 0.017, "Pa 5f": 0.037, "Ir 5d": 0.55, "O 2p": 0.12}}, "structure": {"cell": {"a": 12.445, "b": 7.201, "c": 7.534, "beta": 123.61}, "sites": [["K", "4c", 0.11, 0, 0.8399], ["Pa", "2a", 0, 0.4358, 0], ["Ir", "2b", 0, 0.4298, 0.5], ["Ir", "4c", 0.2499, 0.677, 0.5012], ["O", "4c", 0.0759, 0.4158, 0.8023], ["O", "4c", 0.1135, 0.6229, 0.5344], ["O", "4c", 0.1156, 0.2325, 0.5408], ["O", "4c", 0.1299, 0.2149, 0.1963], ["O", "4c", 0.1398, 0.6409, 0.1962], ["O", "4c", 0.1923, 0.927, 0.4634]], "relaxed_in": "r²SCAN", "starting_structure": "a calculated one from the Alexandria database"}, "ground_state": {"method": "r²SCAN", "program": "our DFT code", "energy_above_hull_meV_per_atom": 71, "magnetic_order": "antiferromagnetic"}, "notes_on_the_results": {"notes": ["Within 1.5 eV of the Fermi level the density of states, per eV and atom and averaged over about 0.1 eV, is highest (0.75) at −0.85 eV. It stays above half of that from −1.28 to −0.28 eV. Within 1.5 eV of the Fermi level it is lowest (0.000) at the upper end of that range.", "The remaining notes are on the crystal's structure and ground state.", "The crystal's relaxation began in space group R-3m with 18 atoms in the primitive cell, and didn't keep that symmetry.", "Against the structure on which the magnetic orders were first compared, the lowest one's relaxation shifts atoms by up to 0.47 Å.", "Spin–orbit coupling takes the ground state's density of states at the Fermi level from 0.19 to 0.32 per eV per atom."]}, "run_times": {"this_property": ["Our DFT code, r²SCAN single point with density of states (36 atoms, 100 k-points, 567-point k-mesh for the density of states, spin-polarised): 11 min on 16 vCPUs (Intel Xeon)."]}}